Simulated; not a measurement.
{"formula": "Na3Si17", "space_group": "Fd-3m", "property": "relaxed structure and ground state", "method": {"name": "PBE+D3", "program": "dft", "in_general": "The crystal is relaxed with density functional theory in a plane-wave PAW code, using PBE+D3, with spin. That is PBE, a GGA functional, with the D3(BJ) correction for dispersion forces. DFT starts from a learned potential's guess (PET-MAD or PET-OMat) where that lies near the starting structure, and from the starting structure too where the guess goes far. A few collinear magnetic orders are tried wherever a moment survives, and the relaxation keeps the starting symmetry unless such an order lowers it. All this is at 0 K, for perfectly ordered crystals, without zero-point energy, spin–orbit coupling or a Hubbard U."}, "structure": {"origin_choice": 2, "cell": {"a": 14.633}, "sites": [["Na", "8a", 0.125, 0.125, 0.125], ["Na", "16d", 0.5, 0.5, 0.5], ["Si", "8b", 0.375, 0.375, 0.375], ["Si", "32e", 0.2819, 0.2819, 0.2819], ["Si", "96g", 0.0674, 0.0674, 0.8714]], "relaxed_in": "PBE+D3", "starting_structure": "a measured one from the Crystallography Open Database", "before_relaxation": {"space_group": "Fd-3m", "origin_choice": 2, "cell": {"a": 14.716}, "sites": [["Na", "8a", 0.125, 0.125, 0.125], ["Na", "16d", 0.5, 0.5, 0.5], ["Si", "8b", 0.375, 0.375, 0.375], ["Si", "32e", 0.282, 0.282, 0.282], ["Si", "96g", 0.0674, 0.0674, 0.8712]]}}, "values": {"volume_Å3_per_atom": 19.58, "density_g_per_cm3": 2.32, "formation_energy_eV_per_atom": -0.021, "band_gap_eV": 0.0, "magnetic_order": "none"}, "measured": ["Measured at an unlisted temperature: a = 14.716 Å (Stefanoski et al., Crystal Growth & Design, 2013; COD 4507227). The relaxed volume is 1.7% smaller. In the measured cell, the relaxed fractional coordinates put every atom within 0.01 Å of its measured place."], "notes_on_the_results": {"notes": ["Relaxed Na₃Si₁₇: space group Fd-3m, 40 atoms in the primitive cell, 19.58 Å³ per atom, 2.32 g/cm³", "Neighbours: Na1 has 28 Si (12 at 3.90 and 16 at 3.98 Å). Na2 has 20 Si (2 at 3.17, 6 at 3.26 and 12 at 3.36 Å). Si1 has 4 Si at 2.36 Å and 4 Na at 3.17 Å. Si2 has 4 Si at 2.36 Å and 3 Na at 3.26 Å. Si3 has 4 Si (2 at 2.34, 1 at 2.36 and 1 at 2.38 Å) and 2 Na at 3.36 Å [2 more Na at 3.90 to 3.98 Å].", "Formation energy: −0.021 eV per atom, from bcc Na (space group Im-3m) and Si (space group Fd-3m).", "Magnetism: no moments survive from a start with parallel spins.", "Band gap (PBE+D3): none, so it is a metal. Its Fermi level lies about 0.8 eV above a gap of about 0.8 eV, with 6 electrons between them for every 40 atoms. The density of states at the Fermi level, averaged over about 0.1 eV, is 0.30 per eV per atom."]}, "run_times": {"this_calculation": ["The learned potential PET-MAD, first guess at the structure, which DFT may not use (40 atoms): 10 s on 4 vCPUs (Intel Xeon).", "PBE+D3 single point, 2 runs (40 atoms): 17 s (4×4×4 k-mesh, light settings) and 33 s (16 k-points, spin-polarised) on 4 vCPUs (Intel Xeon).", "PBE+D3 single point (40 atoms, 4×4×4 k-mesh, spin-polarised, light settings): 6 s on 16 vCPUs (AMD EPYC).", "PBE+D3 relaxation, 2 runs (40 atoms): 7 s (4×4×4 k-mesh, 5 steps) and 11 s (5×5×5 k-mesh, 3 steps) on 16 vCPUs.", "PBE+D3 single point with band energies (40 atoms, 4×4×4 k-mesh, bands at 32 k-points): 14 s on 16 vCPUs (Intel Xeon).", "s-dftd3, D3 dispersion energies at several volumes (40 atoms): 1 s on 4 vCPUs (Intel Xeon).", "Together these used 14 vCPU-minutes."]}}